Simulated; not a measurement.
{"conductor": "NiAl (CsCl type)", "boundary": "Σ3 (112)[1-10] symmetric tilt boundary", "disorientation_deg": 60.0, "guest": "S in place of Ni", "series": ["The resistance that guests add to the Σ3 (112)[1-10] symmetric tilt boundary of NiAl (CsCl type)", "The resistance that S adds to conductors' grain boundaries"], "method": "Landauer transmission at zero bias between two semi-infinite perfect crystals, from plane-wave PAW DFT in our DFT code, in r²SCAN, PBEsol and LAK (the meta-GGA of Lebeda, Aschebrock and Kümmel), all on one structure. The junction's potential comes from a slab of 86 atoms, with about 15 Å or more of each crystal, k-points that span 38 Å or more, a Gaussian smearing of 0.1 eV and no search for lower electronic states. Each crystal's potential comes from a bulk run of its own. The plane waves fade out smoothly around 480 eV in r²SCAN, 360 eV in PBEsol and 570 eV in LAK. The conductance per area, G, is averaged over the electrons' energies at 300 K, with the atoms at rest, and is summed over 754 inequivalent k-points in r²SCAN, which the program refined. With G₁ and G₂ the perfect crystals' ballistic conductances, the specific resistance is 1/G − (1/G₁ + 1/G₂)/2, a formula that takes the arriving electrons' directions to be randomised. 1 fΩ m² is 10⁻¹⁵ Ω m². Those sizes and methods are of the cell with 4.98 guests per nm². The clean boundary has the same cutoffs, in its own repeat.", "structure_found_by": "The clean boundary is flat, ordered and at 0 K. 1,011 trials on interatomic potentials, ranked by the learned potential PET-MAD, proposed its forms, at the crystal's own composition. r²SCAN relaxed the best in a periodic bicrystal, whose boundaries are about 13 Å apart, and this is the lowest that ended soundly, or the simplest that ties with it. It was then set between two perfect crystals at r²SCAN's lattice, which were held at the offset of that bicrystal's grains, and r²SCAN relaxed the 20 Å between them again, in a slab with about 7 Å or more of each. At 1.24 guests per nm², a learned potential proposed the guest's sites, r²SCAN relaxed 4 of them, and the lowest sound one was taken. Each denser cell starts from that site in a smaller repeat, with no new search, so it needn't be the lowest form at its coverage, and whether it would form wasn't calculated. Every cell was relaxed as a bicrystal with guests at one of its two boundaries, whose grains could part and slide, and then between perfect crystals as the clean one was. The guests are an ordered array, and not a random one. The dilute guest had no moment over 0.1 μB, so no cell has spin.", "tests": "On 15 ordered grain boundaries in 11 conductors, 25 Å of each crystal in the slab changed the resistance by at most 0.5%. Relaxing a region about 10 Å thicker around each of those boundaries changed its resistance by at most 2%. As a second code, SIESTA with TBtrans repeated 200 of our smaller ordered boundaries in PBEsol, on the same structures and by the same formula. Of those, 95 had a guest, and 183 were drawn at random. It gave no result on 2 more. Our DFT code's whole resistance differed from SIESTA's by a median 1.3%, and by at most 20%. In seven null tests, in which the guest was the host's own atom in a shaken supercell, the resistance came within 1.5% of the clean boundary's, and our margin for a real change is twice that. Without the refined run, what the guests add in the main method moved by a median 0.2% of the clean boundary's resistance, and by at most 3%, in 51 cells of 19 cases. A null test at copper's coherent twin was then 3.6% off, so without that run the margin is 7% at a boundary that reflects under a tenth.", "lab_check": "We found no usable measurement of what a known amount of an impurity adds to a boundary's resistance. On elemental metals' clean boundaries this method missed its lab check, as in earlier studies, since real polycrystals resisted up to several times as much.", "the_dilute_site": {"about": "In r²SCAN, PBEsol and RPBE, on r²SCAN's structures, scaled to each method's lattice, at a fixed length and at 0 K. A negative energy favours the boundary over the guest's lowest such site in the bulk. In 20 tests, twice the area moved such an energy by about 0.04 eV on average (3 to 6% of the mean size), and by 0.2 eV at most. The lab check above isn't of these energies.", "sort": "in place of Ni", "distance_from_the_boundary's_plane_A": 0.49, "segregation_energy_eV": {"r²SCAN": -0.79, "PBEsol": -0.7, "RPBE": -0.63}}, "by_coverage": [{"guests_per_nm2": 1.24, "guests'_spacing_along_their_rows_and_between_those_A": [9.5, 8.5], "doubts": ["Some of these results are doubtful; see the notes after them."], "results": {"r²SCAN": {"specific_resistance_fOhm_m2": 0.539, "conductance_per_fOhm_m2": 0.6695, "perfect_crystal's_ballistic_conductance_per_fOhm_m2": 1.05, "percent_of_channels_reflected": 36.1, "program's_estimate_of_the_k_sum's_error_in_the_conductance_percent": 0.7}, "PBEsol": {"specific_resistance_fOhm_m2": 0.522, "conductance_per_fOhm_m2": 0.6787, "perfect_crystal's_ballistic_conductance_per_fOhm_m2": 1.05, "percent_of_channels_reflected": 35.4, "program's_estimate_of_the_k_sum's_error_in_the_conductance_percent": 0.8}, "LAK": {"specific_resistance_fOhm_m2": 0.561, "conductance_per_fOhm_m2": 0.6592, "perfect_crystal's_ballistic_conductance_per_fOhm_m2": 1.05, "percent_of_channels_reflected": 37.0, "program's_estimate_of_the_k_sum's_error_in_the_conductance_percent": 0.7}}, "clean_boundary's_specific_resistance_fOhm_m2": {"r²SCAN": 0.291, "PBEsol": 0.281, "LAK": 0.306}, "added_resistance_fOhm_m2": {"r²SCAN": 0.248, "PBEsol": 0.241, "LAK": 0.255}, "added_as_percent_of_the_clean": {"r²SCAN": 85, "PBEsol": 86, "LAK": 83}, "agreement": "All 3 methods with a value have it raise the resistance, by 83% to 86%.", "in_r²SCAN": {"guest's_neighbours_within_1.25_times_its_shortest_bonds_A": {"Ni": [2.11, 2.39, 2.4], "Al": [2.29, 2.56, 2.65, 2.65]}, "widening_over_the_clean_boundary_A": 0.07, "grains'_slide_from_the_start_A": 0.08, "largest_change_in_a_distance_under_3.5_A_from_the_start_A": 0.03, "guest's_Bader_charge_e": -1.59}, "notes_on_the_results": {"doubts": ["In r²SCAN and PBEsol and LAK this cell or the clean one lacks the second, refined self-consistent run, so their difference is less sure."]}}, {"guests_per_nm2": 2.49, "guests'_spacing_along_their_rows_and_between_those_A": [6.4, 6.3], "doubts": ["Some of these results are doubtful; see the notes after them."], "results": {"r²SCAN": {"specific_resistance_fOhm_m2": 0.808, "conductance_per_fOhm_m2": 0.5671, "perfect_crystal's_ballistic_conductance_per_fOhm_m2": 1.05, "percent_of_channels_reflected": 45.8, "program's_estimate_of_the_k_sum's_error_in_the_conductance_percent": 0.7}, "PBEsol": {"specific_resistance_fOhm_m2": 0.776, "conductance_per_fOhm_m2": 0.5789, "perfect_crystal's_ballistic_conductance_per_fOhm_m2": 1.05, "percent_of_channels_reflected": 44.9, "program's_estimate_of_the_k_sum's_error_in_the_conductance_percent": 0.7}, "LAK": {"specific_resistance_fOhm_m2": 0.838, "conductance_per_fOhm_m2": 0.5569, "perfect_crystal's_ballistic_conductance_per_fOhm_m2": 1.04, "percent_of_channels_reflected": 46.7, "program's_estimate_of_the_k_sum's_error_in_the_conductance_percent": 0.7}}, "clean_boundary's_specific_resistance_fOhm_m2": {"r²SCAN": 0.291, "PBEsol": 0.281, "LAK": 0.306}, "added_resistance_fOhm_m2": {"r²SCAN": 0.517, "PBEsol": 0.496, "LAK": 0.532}, "added_as_percent_of_the_clean": {"r²SCAN": 178, "PBEsol": 177, "LAK": 174}, "agreement": "All 3 methods with a value have it raise the resistance, by 174% to 178%.", "in_r²SCAN": {"guest's_neighbours_within_1.25_times_its_shortest_bonds_A": {"Ni": [2.12, 2.4, 2.4], "Al": [2.29, 2.49, 2.65, 2.65]}, "widening_over_the_clean_boundary_A": 0.17, "grains'_slide_from_the_start_A": 0.23, "largest_change_in_a_distance_under_3.5_A_from_the_start_A": 0.21, "guest's_Bader_charge_e": -1.59}, "notes_on_the_results": {"doubts": ["In r²SCAN and PBEsol and LAK this cell or the clean one lacks the second, refined self-consistent run, so their difference is less sure."]}}, {"guests_per_nm2": 4.98, "guests'_spacing_along_their_rows_and_between_those_A": [4.0, 5.0], "doubts": ["Some of these results are doubtful; see the notes after them."], "results": {"r²SCAN": {"specific_resistance_fOhm_m2": 1.8, "conductance_per_fOhm_m2": 0.3625, "perfect_crystal's_ballistic_conductance_per_fOhm_m2": 1.05, "percent_of_channels_reflected": 65.3, "program's_estimate_of_the_k_sum's_error_in_the_conductance_percent": 0.8}, "PBEsol": {"specific_resistance_fOhm_m2": 1.69, "conductance_per_fOhm_m2": 0.3782, "perfect_crystal's_ballistic_conductance_per_fOhm_m2": 1.05, "percent_of_channels_reflected": 64.0, "program's_estimate_of_the_k_sum's_error_in_the_conductance_percent": 0.8}, "LAK": {"specific_resistance_fOhm_m2": 1.89, "conductance_per_fOhm_m2": 0.351, "perfect_crystal's_ballistic_conductance_per_fOhm_m2": 1.04, "percent_of_channels_reflected": 66.4, "program's_estimate_of_the_k_sum's_error_in_the_conductance_percent": 0.8}}, "clean_boundary's_specific_resistance_fOhm_m2": {"r²SCAN": 0.291, "PBEsol": 0.281, "LAK": 0.306}, "added_resistance_fOhm_m2": {"r²SCAN": 1.51, "PBEsol": 1.41, "LAK": 1.58}, "added_as_percent_of_the_clean": {"r²SCAN": 520, "PBEsol": 503, "LAK": 518}, "agreement": "All 3 methods with a value have it raise the resistance, by 503% to 520%.", "in_r²SCAN": {"guest's_neighbours_within_1.25_times_its_shortest_bonds_A": {"Ni": [2.16, 2.35, 2.36], "Al": [2.41, 2.52, 2.55, 2.58]}, "widening_over_the_clean_boundary_A": 0.36, "grains'_slide_from_the_start_A": 0.35, "largest_change_in_a_distance_under_3.5_A_from_the_start_A": 0.48, "guest's_Bader_charge_e": -1.52}, "notes_on_the_results": {"doubts": ["In r²SCAN and PBEsol and LAK this cell or the clean one lacks the second, refined self-consistent run, so their difference is less sure."]}}], "the_boundary": {"about": "In r²SCAN, for the clean boundary in the periodic bicrystal. A bond joins unlike atoms within 3.1 Å. An atom is disturbed if its neighbours lie, as a root mean square, over a tenth of the shortest bond from their places in either grain.", "lattice_constants_A": [2.864, 2.864, 2.864], "energy_J_m2": 0.427, "excess_volume_A3_per_A2": 0.12, "repeat's_area_A2": 20.1, "the_boundary's_plane_is": "a mirror", "disturbed_atoms_per_nm2": 29.9, "net_bonds_missing_per_nm2": 10.0, "shortest_distances_A": {"bicrystal": {"Al–Al": 2.61, "Al–Ni": 2.43, "Ni–Ni": 2.52}, "bulk": {"Al–Al": 2.86, "Al–Ni": 2.48, "Ni–Ni": 2.86}}}, "structure_at_4.98_guests_per_nm2": {"guest's_place_among_the_atoms_between_counted_from_0": 15, "repeat_in_the_plane_A": [[4.05, 0.0, 0.0], [0.0, 4.9602, 0.0]], "lower_crystal": {"fills_the_heights_below_A": 2.981, "vectors_A": [[4.05, 0.0, 0.0], [0.0, 4.9602, 0.0], [-2.025, 1.6534, 1.1691]], "atoms_A": [["Ni", 1.013, 3.276, 3.565], ["Al", 1.013, 4.102, 5.904]]}, "atoms_between_A": [["Al", 1.012, 0.791, 3.565], ["Ni", 1.012, 3.275, 3.558], ["Al", 3.037, 2.448, 4.735], ["Ni", 3.037, 4.923, 4.747], ["Al", 1.012, 4.099, 5.91], ["Ni", 1.011, 1.617, 5.887], ["Al", 3.036, 0.788, 7.069], ["Ni", 3.036, 3.26, 7.082], ["Al", 1.011, 2.451, 8.227], ["Ni", 1.012, 4.929, 8.272], ["Ni", 3.036, 1.672, 9.375], ["Al", 3.035, 4.128, 9.412], ["Al", 1.011, 0.716, 10.568], ["Ni", 1.008, 3.178, 10.628], ["Al", 3.032, 2.557, 11.662], ["S", 3.042, 0.395, 12.715], ["Ni", 1.009, 1.577, 12.93], ["Al", 0.998, 3.876, 13.275], ["Al", 3.018, 2.091, 14.576], ["Ni", 3.007, 4.504, 14.704], ["Ni", 0.991, 2.949, 15.577], ["Al", 0.988, 0.463, 15.757], ["Ni", 3.015, 1.258, 16.87], ["Al", 3.014, 3.732, 16.942], ["Al", 0.989, 2.103, 18.045], ["Ni", 0.988, 4.58, 18.105], ["Ni", 3.013, 2.927, 19.233], ["Al", 3.013, 0.458, 19.236], ["Al", 0.988, 3.76, 20.413], ["Ni", 0.988, 1.287, 20.413], ["Al", 3.012, 2.109, 21.575], ["Ni", 3.012, 4.59, 21.583], ["Al", 0.987, 0.452, 22.746], ["Ni", 0.987, 2.929, 22.741]], "upper_crystal": {"fills_the_heights_above_A": 23.33, "vectors_A": [[-4.05, 0.0, 0.0], [0.0, -4.9602, 0.0], [2.025, -1.6534, 1.1691]], "atoms_A": [["Ni", 0.986, 4.587, 18.069], ["Al", 0.986, 3.76, 20.407]]}}, "run_times": ["r²SCAN relaxation between two leads, in our DFT code (58 atoms): 12 s on one H200.", "r²SCAN relaxation of a bicrystal and its third vector, in our DFT code, 2 runs (88 to 176 atoms): 46 to 118 s each on 32 vCPUs (AMD EPYC).", "r²SCAN relaxation of a bicrystal and its third vector, in our DFT code, 2 runs (88 to 176 atoms): 11 s each on one H200.", "r²SCAN relaxation between two leads, in our DFT code, 3 runs (58 to 232 atoms): 38 to 251 s each on 32 vCPUs (AMD EPYC).", "r²SCAN transmission in our DFT code, 3 runs (86 to 344 atoms): 40 to 346 s each on one H100.", "PBEsol transmission in our DFT code, 2 runs (172 to 344 atoms): 90 to 255 s each on one H100.", "LAK transmission in our DFT code, 2 runs (172 to 344 atoms): 123 to 422 s each on one H100.", "PBEsol transmission in our DFT code, 2 runs (86 atoms): 292 to 1,078 s each on 32 vCPUs (AMD EPYC, Intel Xeon).", "LAK transmission in our DFT code, 2 runs (86 atoms): 248 to 1,535 s each on 32 vCPUs (AMD EPYC, Intel Xeon).", "r²SCAN relaxation of a bicrystal and its third vector, in our DFT code, 2 runs (44 atoms): 21 to 58 s each on 16 vCPUs (AMD EPYC).", "r²SCAN transmission in our DFT code (86 atoms): 384 s on 32 vCPUs (AMD EPYC)."]}